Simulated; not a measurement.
{"formula": "Na3BaAs2", "space_group": "Immm", "property": "relaxed structure and formation energy", "method": {"name": "r²SCAN+rVV10", "program": "dft"}, "notes": ["A learned potential took the relaxation's first steps, and DFT finished it. No distortion of lower symmetry was looked for, except any that an order of spins or orbitals brings, so the crystal may be unstable against one.", "The hull is built from a list of measured and predicted phases of these elements, in the same method. Most of those were relaxed by a learned potential and then loosely by DFT, which in a few left the potential's cell as it was.", "A label such as Na1 counts that element's sites, in the structure's order.", "The formation energy is relative to bcc Na, bcc Ba and grey As.", "Our list of phases has no other structure of this formula, so none was compared.", "The gap in r²SCAN+rVV10 is typically 20 to 30% too narrow, by our tests."], "values": {"formation_energy_eV_per_atom": -0.78, "energy_above_hull_meV_per_atom": 31, "cohesive_energy_eV_per_atom": 2.74, "band_gap_eV": 1.2, "gap_is_direct": true, "least_direct_gap_eV": 1.2, "density_g_per_cm3": 3.66, "volume_Å3_per_atom": 26.9, "magnetic_order": "none", "dimensions_of_bonding": 3, "is_polar": false, "nearest_neighbours_Å": {"As–As": 2.47, "Na–Na": 2.85, "Na–As": 2.93, "Ba–As": 3.38}, "neighbours": {"Na1": "5 Na (1 at 2.85 and 4 at 3.45 Å), 4 As (2 at 3.00 and 2 at 3.25 Å) and 2 Ba at 3.68 Å", "Na2": "4 As (1 at 2.93, 2 at 2.95 and 1 at 3.53 Å), 3 Na (1 at 3.37 and 2 at 3.45 Å) and 1 Ba at 3.46 Å [NaAs₄ tetrahedron, uneven bonds, angles 96 to 115°]", "Ba": "6 As (4 at 3.38 and 2 at 3.51 Å) and 8 Na (2 at 3.46, 2 at 3.68 and 4 at 3.69 Å)", "As1": "1 As at 2.47 Å, 4 Na (2 at 2.93 and 2 at 3.00 Å) and 4 Ba at 3.38 Å", "As2": "8 Na (4 at 2.95, 2 at 3.25 and 2 at 3.53 Å) and 2 Ba at 3.51 Å"}, "lowest_mixture_of_other_formulas": [{"formula": "Na4Ba3As4", "space_group": "Immm", "share_of_atoms": 0.611, "formation_energy_eV_per_atom": -0.985, "structure_is_by_analogy": true}, {"formula": "Na3As", "space_group": "P6_3/mmc", "share_of_atoms": 0.318, "formation_energy_eV_per_atom": -0.544, "structure_is_from": "the Materials Project"}, {"formula": "Na5As4", "space_group": "C2/m", "share_of_atoms": 0.071, "formation_energy_eV_per_atom": -0.518, "structure_is_from": "the Materials Project"}], "energy_above_that_mixture_meV_per_atom": 31}, "structure": {"cell": {"a": 4.762, "b": 8.958, "c": 15.134}, "sites": [["Na", "4g", 0, 0.3409, 0], ["Na", "8l", 0, 0.1883, 0.336], ["Ba", "4i", 0, 0, 0.1362], ["As", "4h", 0, 0.3619, 0.5], ["As", "4j", 0.5, 0, 0.3069]], "relaxed_in": "r²SCAN+rVV10", "before_relaxation": {"source": "a calculated one from the Alexandria database", "space_group": "Immm", "cell": {"a": 4.803, "b": 9.203, "c": 15.358}, "sites": [["Na", "4g", 0, 0.3401, 0], ["Na", "8l", 0, 0.1867, 0.3371], ["Ba", "4i", 0, 0, 0.1358], ["As", "4h", 0, 0.3632, 0.5], ["As", "4j", 0.5, 0, 0.3074]]}}, "notes_on_the_results": {"notes": ["Through its 4 As, Na1 shares edges with 5 Na and 2 Ba, and corners with 10 Na (Na–As–Na 97 to 154°) and 8 Ba. Through its 4 As, Na2 shares edges with 5 Na and 3 Ba, and corners with 14 Na (Na–As–Na 97 to 163°) and 4 Ba. Through its 6 As, Ba shares faces with 3 Ba, edges with 8 Na and 2 Ba, and corners with 16 Na.", "The relaxed crystal is itself among the listed phases, one from Alexandria.", "No moments survive from a start with parallel spins.", "The band gap is direct, at a point near k = (0, 0.33, 0). Here k is in the reciprocal axes of the conventional cell."], "on_the_method": {"known_error": "On compounds with a large volume per atom in our tests, it missed measured formation enthalpies by 0.06 eV per atom and volumes by 1.7% on average. Its competing phases and elements may have used any of our builds. Put on one zero, their energies agreed within 0.13 meV per atom in nine of ten, but about one magnetic run in fifty ended in another state."}}, "run_times": {"relaxation_and_ground_state": ["The learned potential PET-MAD, first guess at the structure, which DFT may not use (12 atoms): 11 s on 4 vCPUs (AMD EPYC).", "r²SCAN+rVV10 single point, 2 runs (12 atoms): 17 s (45 k-points, spin-polarised) and 23 s (135 k-points) on 4 vCPUs (Intel Xeon).", "r²SCAN+rVV10 relaxation (12 atoms, 45 k-points, 5 steps): 13 s on 16 vCPUs (Intel Xeon).", "r²SCAN+rVV10 single point with band energies (12 atoms, 45 k-points, bands at 43 k-points): 12 s on 16 vCPUs (Intel Xeon).", "r²SCAN+rVV10 single point with band energies (12 atoms, 45 k-points, bands at 22 k-points): 16 s on 4 vCPUs (Intel Xeon).", "Together these used 11 vCPU-minutes."]}}